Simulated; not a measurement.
{"formula": "NaTlFeCl5", "space_group": "C2/c", "property": "refractive index and optical absorption", "method": {"name": "r²SCAN+U+rVV10 by independent particles, moved to HSE06's gap, without excitons, local fields, phonons or spin–orbit coupling", "program": "dft", "known_error": "We have no test on magnets, and in our tests on 54 other crystals with direct gaps over 1.2 eV, it missed the refractive index measured below the gap by 3% on average."}, "notes": ["In a magnet one shift for all transitions is crude, and those within an ion's own shell, which colour many such crystals, are missing. If p, d or f levels of Tl form a band edge, spin–orbit coupling mixes them, which can brighten a weak or forbidden transition, though not one that parity forbids.", "The onsets share the error of HSE06's gap. In our tests on 44 magnetic insulators of 3d metals, HSE06 missed the measured gap, mostly an edge of absorption, by 0.7 eV on average, and was usually too wide.", "The remaining notes are on the crystal's structure and ground state.", "In our tests on five chlorides and bromides, the gap in r²SCAN with a U was up to 1.5 eV too narrow.", "r²SCAN+U+rVV10 can choose the wrong magnetic order, or give one to a crystal that really has none."], "structure": {"cell": {"a": 9.02, "b": 12.102, "c": 9.146, "beta": 113.69}, "sites": [["Na", "4a", 0, 0, 0], ["Tl", "4e", 0, 0.3278, 0.25], ["Fe", "4e", 0, 0.6764, 0.25], ["Cl", "4e", 0, 0.0939, 0.25], ["Cl", "8f", 0.121, 0.2178, 0.6327], ["Cl", "8f", 0.1716, 0.4269, 0.9433]], "relaxed_in": "r²SCAN+U+rVV10 (U = 2.5 eV on Fe)", "starting_structure": "a calculated one from the Alexandria database"}, "values": {"refractive_index_at_long_wavelengths": 1.83, "electronic_permittivity": 3.34, "refractive_index_at_589_nm": 1.93, "refractive_index_at_589_nm_by_polarisation": {"along c": 1.9, "perpendicular to the bc plane": 1.91, "along b": 1.97}, "birefringence_at_long_wavelengths": 0.05, "birefringence_at_589_nm": 0.068, "abbe_number": null, "onset_of_direct_absorption_at_1_per_μm_eV": 2.72, "onset_above_band_gap_eV": 0.02, "onset_of_direct_absorption_at_10_per_μm_eV": 2.82, "direct_absorption_at_589_nm_per_μm": 0, "efficiency_of_an_ideal_solar_cell_0.5_μm_thick_by_direct_absorption_percent": 8.4}, "ground_state": {"method": "r²SCAN+U+rVV10", "program": "dft", "energy_above_hull_meV_per_atom": 52, "magnetic_order": "antiferromagnetic"}, "notes_on_the_results": {"notes": ["Every transition is moved up by 0.69 eV, which makes the least direct gap 2.69 eV, as in HSE06. That is also its band gap.", "The transition across r²SCAN+U+rVV10's least direct gap is forbidden or nearly so: its Kane energy 2|p|²/m is under 0.01 eV. The first transition at that point whose mean Kane energy is 1 eV or more lies 2.98 eV higher.", "The polarisations' onsets lie close together: their spread, from where one reaches 1 per μm to where all do, is 0.07 eV.", "Up to 10 eV, the mean ε₂, smoothed by 0.1 eV, has 5 peaks, of which the lowest in energy and the most prominent are 1.4 at 2.9 eV, 2.5 at 4.2 eV, 2.1 at 5.9 eV and 5.3 at 7.2 eV.", "The mean index rises by 0.1393 from 656 to 486 nm, for an Abbe number of 6.7, which doesn't count, since the crystal absorbs at or near those wavelengths.", "Sunlight (AM1.5G) offers 4.1 mA/cm² above the band gap of 2.69 eV, of which a film 500 nm thick on a mirror, with no reflection at its front, absorbs 3.8. With only the radiative loss of a perfect absorber with that gap, a film's efficiency would be 8.4%."]}, "run_times": {"this_property": ["HSE06 single point with band energies (32 atoms, 6 k-points, bands at 6 k-points, spin-polarised): 2.1 min on 32 vCPUs (Intel Xeon).", "r²SCAN+U+rVV10 single point with independent-particle optics (32 atoms, 48 k-points, 12-point k-mesh for the optics, 327 bands, k·p interpolation between the k-points, spin-polarised): 86 s on 16 vCPUs (AMD EPYC).", "r²SCAN+U+rVV10 single point with independent-particle optics (32 atoms, 48 k-points, 1 k-point for the optics, 79 empty bands, spin-polarised): 2.9 min on 16 vCPUs (Intel Xeon).", "Together these used 2.2 vCPU-hours."]}}